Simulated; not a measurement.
{"formula": "Y4GeSiS2", "space_group": "I-4m2", "property": "electric field gradients and quadrupole couplings", "method": {"name": "r²SCAN", "program": "dft", "known_error": "In our tests on 74 crystals, 83 quadrupole couplings of various elements lay typically 10% from the measured ones, and within 25% four times in five, though small ones can be far off."}, "notes": ["The gradients are for atoms at rest. Vzz is the tensor's principal value of largest size. A coupling is the size of eQVzz/h, for the isotope's tabulated quadrupole moment Q (Stone, IAEA, INDC(NDS)-0833, 2021). A site's number counts its element's sites in the structure's order."], "caution": "Some of these results are doubtful; see the notes after them.", "structure": {"cell": {"a": 5.714, "c": 11.461}, "sites": [["Y", "4e", 0, 0, 0.2506], ["Y", "4f", 0, 0.5, 0.4996], ["Ge", "2a", 0, 0, 0], ["Si", "2c", 0, 0.5, 0.25], ["S", "2b", 0, 0, 0.5], ["S", "2d", 0, 0.5, 0.75]], "relaxed_in": "r²SCAN", "starting_structure": "a calculated one from the Alexandria database"}, "values": {"sites": {"Y1": {"Vzz_1e21_V_per_m2": 6.18, "asymmetry": 0.98}, "Y2": {"Vzz_1e21_V_per_m2": 6.19, "asymmetry": 0.92}, "Ge": {"Vzz_1e21_V_per_m2": -0.54, "asymmetry": 0.0, "isotope": "73Ge", "quadrupole_coupling_size_MHz": 2.56, "highest_NQR_line_MHz": 0.426}, "Si": {"Vzz_1e21_V_per_m2": -0.39, "asymmetry": 0.0}, "S1": {"Vzz_1e21_V_per_m2": 0.59, "asymmetry": 0.0, "Vzz_axis": "along c (towards a neighbouring Y)", "isotope": "33S", "quadrupole_coupling_size_MHz": 0.983, "highest_NQR_line_MHz": 0.491}, "S2": {"Vzz_1e21_V_per_m2": 0.64, "asymmetry": 0.0, "Vzz_axis": "along c (towards a neighbouring Y)", "isotope": "33S", "quadrupole_coupling_size_MHz": 1.07, "highest_NQR_line_MHz": 0.536}}}, "ground_state": {"method": "r²SCAN", "program": "dft", "energy_above_hull_meV_per_atom": 10, "magnetic_order": "none"}, "notes_on_the_results": {"notes": ["By Löwdin's projections, S1's p orbital along the axis of Vzz holds 1.58 electrons, and the two across it 1.59 each on average; S2's p orbital along the axis of Vzz holds 1.59 electrons, and the two across it 1.59 each on average. These counts move charge from anions to cations, so they compare only between sites with like neighbours, and to about 0.03 electron. In our tests an imbalance of under 0.2 electron followed the gradient poorly.", "At Y1, Y2, Ge and Si, a coarser mesh of k-points may change the gradient by up to a quarter, or by 0.04 × 10²¹ V/m² where it is small.", "Where the asymmetry is near 1, Vzz's sign and axis say little."]}, "run_times": {"this_property": ["r²SCAN single point with electric field gradients (8 atoms, 2,000 k-points): 13 s on 16 vCPUs (AMD EPYC).", "r²SCAN single point with electric field gradients (8 atoms, 1,024 k-points): 21 s on 4 vCPUs (AMD EPYC).", "r²SCAN single point (8 atoms, 432 k-points): 17 s on 4 vCPUs (AMD EPYC).", "Together these used 6.0 vCPU-minutes."]}}